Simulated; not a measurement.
{"case": "Si in place of Ga at the interface of Au(001) on GaAs(001)", "method": "The results below are calculated by density functional theory, and not measured. Each follows the name of its functional. The learned potential PET-MAD relaxed 53 starting structures. From its lowest and displacements of the best, r²SCAN in our DFT code (PAW, 500 eV, Gaussian smearing of 0.1 eV) relaxed 12 to 0.02 eV/Å on a shifted 3×3 k-mesh, and gave the listed sites' values on 5×5. The slab has a dipole correction. Its two ends are held, at the distance that PET-MAD's relaxation or else the clean cell gave, unless r²SCAN's stress across it was over 0.3 GPa and so reset that. HSE06, also in our DFT code, ran on the whole cell at r²SCAN's structures. Its value is its difference from r²SCAN on 2×2, added to r²SCAN's. Taking that on 2×2 with another shift instead moves the energies and shifts that are given by up to 0.03 eV. For 3 of HSE06's sites our DFT code warned that a state with a gap or unpaired electrons might lie lower, which wasn't pursued. Band edges are the bulk crystal's in the same functional, placed in the cell by the potential at its atoms. For the lower density, only each region's lowest site, and any undistorted rival of a distorted one, were relaxed again by r²SCAN in a wider cell, with spin where they had it and values on 3×3. The meshes leave a change of under about 0.03 eV between the densities unresolved. A site has spin only where a moment is given. Nothing has spin–orbit coupling.", "check_against_measurements": "Too few measurements were found to check this method on compounds: r²SCAN missed 5 measured shifts of the barrier, all but one by hydrogen at an unknown density, by 0.06 eV (root mean square), against 0.14 eV for guessing no change. At contacts on Si and Ge the same method failed its checks of both segregation energies and shifts. No measurement tested a segregation or partition energy at a contact on a compound, which site is lowest, the barriers themselves, or any value in HSE06 or at the lower density.", "numerical_checks": "In 24 cases at contacts, r²SCAN single points in VASP came within 0.08 eV of our DFT code's for one segregation energy each and any shift, and a finer k-mesh moved those by up to 0.04 eV. A longer search found no lower site for that energy but for a form of Se in Si that only a dense sheet can take. A slab thinner by a fifth moved four dopants' energies at one contact by up to 0.07 eV from the semiconductor's interior and 0.13 eV from the metal's.", "limits": "This is one ordered interface at 0 K, with one dopant atom in each cell. It has no steps, dislocations, vacancies, clusters or second phases, which can dominate a real sample, and nothing tests whether so much of the dopant would dissolve.", "interface": "Calculated figures here are r²SCAN's, unless another method is named. Au (fcc, space group Fm-3m, with a = 4.12 Å before straining) is laid with its (001) face on GaAs(001), and its [1 0 0] direction along the semiconductor's [1 1 0]. The semiconductor has r²SCAN's own lattice, and the contact is strained to fit it, by −2.8% both along that direction and across it. That leaves it under a mean compression of 1.8 GPa, which a relaxed film lacks. That stress raises a dopant's energy inside the contact by about 0.06 eV for each 5 Å³ that it adds, and does the opposite for one that shrinks the crystal. This orientation was picked because it fits a small cell, and needn't be the one in which a real film grows. The GaAs ends in a plane of 4 Ga. The next plane has 8 Au, and the one over it 8 Au. The bonds from the semiconductor to the contact, up to 1.2 times the sum of the covalent radii, are 16 Ga–Au of 2.57 to 2.83 Å. The slab has 30 Å of the semiconductor under 15 Å of the contact. The contact's far face is held on the strained crystal's sites, and is bare. Hydrogen closes 6 of the 8 bonds of the semiconductor's far face, and lone pairs fill the rest. The learned potential PET-MAD searched over where each crystal ends and how the two lie, with single atoms of Au added or removed, and r²SCAN relaxed 10 of its lowest structures. The lowest of those was taken, with chemical potentials in the middle of their range. Short anneals with that potential then found no lower arrangement of the same atoms. The search may have missed a lower structure, and kept only abrupt ones, so any mixing or further reaction of the two crystals is left out. The structure wasn't compared with a measured one.", "definitions": "The segregation energy is that of the cell with Si on the lowest site found at the interface, less that with it on the lowest found in one side's interior, both in place of Ga. It is negative where the dopant prefers the interface, which reaches from about 4.0 Å under the boundary to 4.3 Å over it. The boundary is the height at which GaAs, below, meets Au. The energies in sites count from that lowest site at the interface. Every cell is neutral and has one dopant, so in an interior too the dopants form a sheet. Its carriers can pass to the other side, 1 to 2 nm away, so that reference isn't a bulk crystal's at a set Fermi level. The shift is the doped cell's barrier for electrons less the clean cell's, from the electrostatic potential at the deep atoms of each side, so that it includes any band bending in the first 1 to 2 nm. The barrier for holes changes by as much the other way. A barrier lies between the Fermi level and a band edge of bulk GaAs, and is negative where the Fermi level is in that band. It wasn't tried in place of As or Au or as an interstitial, where it may lie lower.", "warnings": ["HSE06 had a coarse k-mesh here, on which other contacts' shifts were up to about 0.1 eV off.", "Inside GaAs the dopant trades some charge with Au, which lowers that reference by an amount that depends on its depth and density.", "Some of these results are doubtful; see the notes after them."], "dopant_density_in_1e14_per_cm2": 1.56, "segregation_energy_eV": {"from the interior of GaAs": {"r2SCAN": -1.13, "HSE06": -1.12}}, "electron_barrier_shift_eV": {"r2SCAN": -0.14, "HSE06": -0.18}, "lowest_site_at_the_interface": {"relaxed_in": "r2SCAN", "place": "the first atomic layer of GaAs", "sort": "in place of Ga", "height_over_the_boundary_A": -0.9, "neighbours": "4 Au at 2.42 to 2.86 Å and 2 As at 2.46 Å", "replaces_atom": 82}, "barriers_eV": {"r2SCAN": {"clean": {"for electrons": 0.6, "for holes": 0.36}, "doped": {"for electrons": 0.46, "for holes": 0.5}}, "HSE06": {"clean": {"for electrons": 0.84, "for holes": 0.51}, "doped": {"for electrons": 0.66, "for holes": 0.69}}}, "at_a_lower_density_in_r2SCAN": {"dopant_density_in_1e14_per_cm2": 0.78, "segregation_energy_eV": {"from the interior of GaAs": -0.87}, "electron_barrier_shift_eV": -0.06, "neighbours_at_the_interface": "4 Au at 2.41 to 2.85 Å and 2 As at 2.44 Å"}, "sites": [{"relaxed_in": "r2SCAN", "place": "the interior of GaAs", "sort": "in place of Ga", "height_over_the_boundary_A": -15.1, "neighbours": "4 As at 2.41 to 2.42 Å", "replaces_atom": 39, "counts_as_the_interface": false, "energy_eV": {"r2SCAN": 1.13, "HSE06": 1.12}, "raises_the_upper_ends_levels_against_the_lowers_by_eV": {"r2SCAN": 1.15}}, {"relaxed_in": "r2SCAN", "place": "the seventh atomic layer of GaAs", "sort": "in place of Ga", "height_over_the_boundary_A": -9.5, "neighbours": "4 As at 2.39 to 2.41 Å", "replaces_atom": 43, "counts_as_the_interface": false, "energy_eV": {"r2SCAN": 0.89}, "raises_the_upper_ends_levels_against_the_lowers_by_eV": {"r2SCAN": 1.12}}, {"relaxed_in": "r2SCAN", "place": "the third atomic layer of GaAs", "sort": "in place of Ga", "height_over_the_boundary_A": -3.9, "neighbours": "4 As at 2.40 Å", "replaces_atom": 80, "counts_as_the_interface": true, "energy_eV": {"r2SCAN": 0.36, "HSE06": 0.28}, "electron_barrier_shift_eV": {"r2SCAN": -0.53, "HSE06": -0.6}}, {"relaxed_in": "r2SCAN", "place": "the first atomic layer of GaAs", "sort": "in place of Ga", "height_over_the_boundary_A": -0.9, "neighbours": "4 Au at 2.42 to 2.86 Å and 2 As at 2.46 Å", "replaces_atom": 82, "counts_as_the_interface": true, "energy_eV": {"r2SCAN": 0.0, "HSE06": 0.0}, "electron_barrier_shift_eV": {"r2SCAN": -0.14, "HSE06": -0.18}}], "change_in_an_electrons_potential_energy": {"about": "In r²SCAN, with the dopant on that lowest site: the median over the other atoms in slices of 4 Å, against the deep atoms of GaAs.", "height_over_the_boundary_A": [-30, -27, -22, -18, -14, -10, -6, -3, 2, 6, 11, 14, 16], "eV": [0.0, 0.0, 0.0, 0.0, 0.0, 0.0, 0.0, 0.0, 0.13, 0.14, 0.14, 0.14, 0.14]}, "structures": {"about": "Cartesian positions in Å, both relaxed in r²SCAN. The doped one has the lowest site at the interface, and began from PET-MAD's relaxed structure. Atoms count from 1.", "cell": [[8.0141, 0.0, 0.0], [0.0, 8.0141, 0.0], [0.0, 0.0, 60.9699]], "boundary_z": 38.3, "held_atoms": [1, 2, 8, 9, 15, 16, 22, 23, 29, 30, 31, 32, 33, 34, 129, 130, 133, 134, 137, 138, 141, 142, 145, 146, 149, 150, 153, 154, 157, 158], "clean": ["As 2.002 0.054 7.325", "Ga 4.181 4.024 8.930", "As 4.007 6.022 10.343", "Ga 6.010 1.982 11.761", "As 6.010 4.006 13.163", "Ga 0.009 0.000 14.596", "As 0.000 2.004 16.013", "As 2.003 3.873 7.712", "Ga 3.833 0.016 8.931", "As 4.007 2.015 10.343", "Ga 6.010 6.030 11.763", "As 6.010 0.000 13.194", "Ga 8.005 4.007 14.596", "As 0.000 6.011 16.013", "As 6.010 7.877 7.713", "Ga 7.840 4.024 8.930", "As 0.000 6.022 10.344", "Ga 2.003 2.022 11.762", "As 2.003 4.006 13.194", "Ga 3.998 0.000 14.596", "As 4.007 2.004 16.013", "As 6.011 4.055 7.324", "Ga 0.173 0.016 8.931", "As 0.000 2.015 10.343", "Ga 2.003 5.989 11.761", "As 2.003 8.013 13.163", "Ga 4.016 4.007 14.596", "As 4.007 6.011 16.013", "H 2.001 6.561 7.197", "H 2.002 4.654 6.429", "H 2.003 2.505 7.078", "H 6.011 6.508 7.080", "H 6.011 0.641 6.428", "H 6.010 2.547 7.205", "Ga 2.003 6.008 17.431", "As 2.003 0.000 18.847", "Ga 4.008 4.007 20.266", "As 4.007 6.011 21.684", "Ga 6.011 2.003 23.102", "As 6.011 4.007 24.519", "Ga 0.001 0.000 25.937", "As 0.001 2.003 27.355", "Ga 2.004 6.010 28.773", "As 2.004 -0.001 30.191", "Ga 4.008 4.006 31.610", "Ga 2.003 2.006 17.431", "As 2.004 4.007 18.851", "Ga 4.006 0.000 20.266", "As 4.007 2.003 21.684", "Ga 6.011 6.011 23.102", "As 6.011 0.000 24.520", "Ga 0.000 4.007 25.937", "As 0.001 6.010 27.355", "Ga 2.004 2.003 28.773", "As 2.004 4.006 30.191", "Ga 4.008 -0.001 31.610", "Ga 6.010 6.013 17.431", "As 6.011 0.000 18.851", "Ga 8.013 4.007 20.266", "As 0.000 6.011 21.684", "Ga 2.004 2.004 23.102", "As 2.004 4.007 24.520", "Ga 4.007 0.000 25.937", "As 4.008 2.003 27.355", "Ga 6.011 6.010 28.773", "As 6.011 -0.001 30.191", "Ga 0.001 4.006 31.610", "Ga 6.010 2.001 17.431", "As 6.011 4.007 18.847", "Ga 0.001 0.000 20.266", "As 0.000 2.003 21.684", "Ga 2.004 6.010 23.102", "As 2.004 0.000 24.519", "Ga 4.008 4.007 25.937", "As 4.008 6.010 27.355", "Ga 6.011 2.003 28.773", "As 6.011 4.006 30.191", "Ga 0.001 -0.001 31.610", "As 4.008 6.010 33.026", "Ga 6.011 2.003 34.445", "As 6.012 4.006 35.867", "Ga 0.001 -0.001 37.351", "Au 2.005 6.009 41.443", "Au 0.002 6.008 43.609", "Au 6.013 6.006 45.769", "Au 0.002 4.005 41.395", "Au 6.013 4.004 43.588", "Au 4.010 4.002 45.781", "Au 4.009 2.002 38.977", "Au 2.005 4.005 39.336", "As 4.008 2.003 33.026", "Ga 6.011 6.010 34.445", "As 6.012 -0.001 35.867", "Ga 0.001 4.006 37.351", "Au 2.005 2.002 41.443", "Au 0.002 2.001 43.609", "Au 6.013 1.999 45.769", "Au 0.002 -0.002 41.394", "Au 6.013 8.011 43.588", "Au 4.010 8.010 45.781", "Au 4.008 6.009 38.977", "Au 2.005 -0.001 39.336", "As 0.001 6.010 33.026", "Ga 2.004 2.003 34.445", "As 2.005 4.006 35.867", "Ga 4.008 -0.001 37.351", "Au 6.012 6.009 41.443", "Au 4.009 6.008 43.609", "Au 2.006 6.006 45.769", "Au 4.009 4.005 41.395", "Au 2.006 4.004 43.588", "Au 0.003 4.002 45.781", "Au 0.001 2.002 38.977", "Au 6.012 4.006 39.336", "As 0.001 2.003 33.026", "Ga 2.004 6.010 34.445", "As 2.005 -0.001 35.867", "Ga 4.008 4.006 37.351", "Au 6.012 2.002 41.443", "Au 4.009 2.001 43.609", "Au 2.006 1.999 45.769", "Au 4.009 -0.002 41.395", "Au 2.006 8.011 43.588", "Au 0.003 8.010 45.781", "Au 0.002 6.009 38.977", "Au 6.012 -0.002 39.336", "Au 0.004 6.004 47.958", "Au 6.015 6.003 50.132", "Au 4.014 6.002 52.306", "Au 2.021 6.002 54.470", "Au 6.014 4.000 47.972", "Au 4.012 3.999 50.143", "Au 2.011 3.998 52.306", "Au 0.017 3.998 54.470", "Au 0.004 1.997 47.958", "Au 6.015 1.995 50.132", "Au 4.014 1.995 52.306", "Au 2.021 1.995 54.470", "Au 6.014 8.007 47.972", "Au 4.012 8.006 50.143", "Au 2.011 8.005 52.306", "Au 0.017 8.005 54.470", "Au 4.011 6.004 47.958", "Au 2.008 6.003 50.132", "Au 0.007 6.002 52.306", "Au 6.028 6.002 54.470", "Au 2.007 4.000 47.972", "Au 0.005 3.999 50.143", "Au 6.018 3.998 52.306", "Au 4.024 3.998 54.470", "Au 4.011 1.997 47.958", "Au 2.008 1.995 50.132", "Au 0.007 1.995 52.306", "Au 6.028 1.995 54.470", "Au 2.007 8.007 47.972", "Au 0.005 8.006 50.143", "Au 6.018 8.005 52.306", "Au 4.024 8.005 54.470"], "doped": ["As 2.002 0.054 7.341", "Ga 4.181 4.024 8.947", "As 4.007 6.022 10.359", "Ga 6.010 1.982 11.775", "As 6.010 4.005 13.177", "Ga 0.009 0.000 14.608", "As 0.000 2.003 16.025", "As 2.003 3.873 7.728", "Ga 3.833 0.016 8.947", "As 4.007 2.015 10.358", "Ga 6.010 6.029 11.777", "As 6.010 -0.001 13.208", "Ga 8.005 4.007 14.608", "As -0.001 6.010 16.025", "As 6.010 7.877 7.729", "Ga 7.840 4.024 8.947", "As -0.001 6.022 10.359", "Ga 2.003 2.022 11.777", "As 2.003 4.006 13.208", "Ga 3.998 0.000 14.608", "As 4.006 2.003 16.025", "As 6.011 4.055 7.340", "Ga 0.173 0.016 8.948", "As 0.000 2.015 10.359", "Ga 2.003 5.989 11.776", "As 2.003 8.012 13.176", "Ga 4.015 4.007 14.608", "As 4.007 6.010 16.025", "H 2.001 6.561 7.213", "H 2.002 4.654 6.445", "H 2.003 2.505 7.095", "H 6.011 6.508 7.097", "H 6.011 0.641 6.444", "H 6.010 2.547 7.221", "Ga 2.003 6.007 17.441", "As 2.003 -0.001 18.856", "Ga 4.007 4.006 20.275", "As 4.006 6.010 21.692", "Ga 6.011 2.001 23.108", "As 6.010 4.005 24.522", "Ga -0.001 -0.002 25.946", "As -0.001 2.005 27.361", "Ga 2.005 6.005 28.774", "As 2.003 -0.002 30.184", "Ga 4.006 4.005 31.636", "Ga 2.003 2.005 17.442", "As 2.003 4.006 18.860", "Ga 4.005 -0.001 20.274", "As 4.006 2.002 21.692", "Ga 6.011 6.010 23.108", "As 6.011 -0.001 24.526", "Ga -0.001 4.005 25.940", "As -0.001 6.005 27.360", "Ga 2.006 2.005 28.774", "As 2.011 4.005 30.197", "Ga 4.005 -0.003 31.600", "Ga 6.010 6.012 17.441", "As 6.010 -0.001 18.859", "Ga 8.012 4.006 20.274", "As -0.001 6.010 21.690", "Ga 2.002 2.002 23.108", "As 2.002 4.005 24.523", "Ga 4.006 -0.002 25.940", "As 4.006 2.003 27.354", "Ga 6.006 6.005 28.774", "As 6.008 -0.002 30.184", "Ga -0.001 4.005 31.600", "Ga 6.010 2.000 17.441", "As 6.010 4.006 18.856", "Ga 0.000 -0.001 20.274", "As -0.001 2.002 21.690", "Ga 2.002 6.009 23.108", "As 2.001 -0.002 24.525", "Ga 4.006 4.005 25.938", "As 4.006 6.007 27.354", "Ga 6.006 2.004 28.774", "As 6.001 4.005 30.197", "Ga -0.002 -0.002 31.597", "As 4.006 6.028 33.039", "Ga 6.023 1.993 34.440", "As 5.995 4.004 35.839", "Si -0.001 0.000 37.377", "Au 1.989 6.000 41.436", "Au 0.000 5.997 43.596", "Au 6.012 6.000 45.764", "Au -0.002 3.999 41.353", "Au 6.011 4.001 43.573", "Au 4.009 4.000 45.780", "Au 4.004 2.034 38.979", "Au 1.947 4.005 39.319", "As 4.006 1.982 33.037", "Ga 6.024 6.015 34.441", "As 6.052 -0.003 35.895", "Ga -0.002 4.002 37.272", "Au 1.993 2.003 41.434", "Au 0.000 2.004 43.598", "Au 6.012 1.999 45.763", "Au -0.002 -0.003 41.377", "Au 6.017 8.008 43.595", "Au 4.009 8.007 45.787", "Au 4.005 5.974 38.979", "Au 2.042 -0.005 39.381", "As -0.001 6.009 33.010", "Ga 1.988 1.994 34.441", "As 2.015 4.004 35.840", "Ga 4.006 -0.002 37.404", "Au 6.022 6.000 41.436", "Au 4.007 5.996 43.609", "Au 2.005 6.000 45.764", "Au 4.006 4.003 41.354", "Au 2.004 4.001 43.573", "Au 0.001 4.000 45.781", "Au -0.002 1.954 38.798", "Au 6.063 4.005 39.319", "As -0.001 2.000 33.010", "Ga 1.988 6.015 34.441", "As 1.959 -0.003 35.895", "Ga 4.006 4.003 37.344", "Au 6.019 2.003 41.435", "Au 4.007 2.005 43.607", "Au 2.005 1.999 45.763", "Au 4.005 -0.007 41.451", "Au 1.997 8.008 43.595", "Au 0.001 8.007 45.784", "Au -0.003 6.055 38.792", "Au 5.967 -0.004 39.382", "Au 0.002 6.002 47.953", "Au 6.015 6.002 50.132", "Au 4.014 6.002 52.306", "Au 2.021 6.002 54.470", "Au 6.012 3.999 47.970", "Au 4.011 3.998 50.146", "Au 2.011 3.998 52.306", "Au 0.017 3.998 54.470", "Au 0.002 1.996 47.953", "Au 6.015 1.995 50.132", "Au 4.014 1.995 52.306", "Au 2.021 1.995 54.470", "Au 6.013 8.006 47.969", "Au 4.011 8.005 50.143", "Au 2.011 8.005 52.306", "Au 0.017 8.005 54.470", "Au 4.009 6.002 47.959", "Au 2.006 6.002 50.132", "Au 0.007 6.002 52.306", "Au 6.028 6.002 54.470", "Au 2.006 3.999 47.970", "Au 0.004 3.998 50.142", "Au 6.018 3.998 52.306", "Au 4.024 3.998 54.470", "Au 4.009 1.996 47.959", "Au 2.006 1.995 50.132", "Au 0.007 1.995 52.306", "Au 6.028 1.995 54.470", "Au 2.006 8.006 47.969", "Au 0.004 8.005 50.143", "Au 6.018 8.005 52.306", "Au 4.024 8.005 54.470"]}, "notes_on_the_results": {"warnings": ["In r²SCAN a site about halfway to the interior of GaAs differs from the like site there by −0.24 eV, so that reference depends on its depth or its neighbours.", "In r²SCAN the segregation energy from GaAs changes by +0.26 eV at the lower density, so the main value isn't a lone dopant's."]}, "run_times": ["r²SCAN relaxation in our DFT code, 14 runs (158 atoms): 329 to 1,626 s each on 16 vCPUs (AMD EPYC).", "search of the dopant's sites with the learned potential PET-MAD (158 atoms): 181 s on 16 vCPUs (AMD EPYC).", "r²SCAN single point in our DFT code, 11 runs (158 to 316 atoms): 296 to 699 s each on 32 vCPUs (AMD EPYC).", "HSE06 single point in our DFT code, 8 runs (158 atoms): 276 to 594 s each on 32 vCPUs (AMD EPYC, Intel Xeon).", "r²SCAN single point in our DFT code, 8 runs (158 atoms): 115 to 194 s each on 16 vCPUs (AMD EPYC).", "r²SCAN relaxation in our DFT code, 6 runs (316 atoms): 314 to 612 s each on 32 vCPUs (AMD EPYC).", "r²SCAN band edges of a bulk crystal in our DFT code, 2 runs (2 atoms): 5 to 7 s each on 16 vCPUs (AMD EPYC).", "HSE06 band edges of a bulk crystal in our DFT code (2 atoms): 8 s on 16 vCPUs (AMD EPYC)."]}